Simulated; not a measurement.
{"formula": "Pb2ZrTiO6", "space_group": "R3m", "property": "point defect", "of": {"defect": "W on Ti's site"}, "method": {"name": "r²SCAN supercell at one k-point, searched from several starting structures in PBEsol, relaxed in VASP, given its energies by single points in our DFT code, corrected for its size, and set against HSE06's band edges", "program": "VASP 6.6.1 for the supercells' structures, with our DFT code for their energies, our DFT code for the band edges and the permittivity, and pydefect 0.10.1 for the correction", "known_error": "Twenty-nine levels of Ti to Cu, nearly all in tetrahedral semiconductors, were 0.2 eV from measured ones on average, but both in gaps of over 3.5 eV were 0.8 too high; formation energies were 0.5 eV off for Schottky and Frenkel pairs, nearly all in halides, and a like calculation of neutral oxygen vacancies was 0.8 eV off; those tests had no 4d or 5d guest. All those tests but the oxygen vacancies' had VASP's energies for the supercells, and not our DFT code's. The cells weren't relaxed again in our DFT code, which would usually change the energies only slightly. A capture's relaxation and emission peak are more sensitive to that."}, "notes": ["Charges from +2 to −4 were calculated, in a supercell of 60 atoms whose images lie 10.0 Å apart. There, at one mean-value k-point, away from Γ, VASP relaxed 43 defect structures with PBEsol, and then, with r²SCAN, the best at each charge that the defect held. A relaxation stops, often at its first step in the second functional, once it is predicted to gain under 4 meV more in the first or 8 meV in the second, and that gain is counted. One that runs out of steps may have up to 50 meV left. The size correction (after Kumagai and Oba) uses a static permittivity of 30 to 171 by axis.", "Spin–orbit coupling is left out, though it is strong in the 5d shell of W, so any level or spin that involves that shell is less sure.", "The remaining notes are on the crystal's structure and ground state.", "In a wide-gap oxide of Ti, V, Nb, Ta, Mo or W, the gap in r²SCAN is typically 0 to 15% below the measured edge of absorption, by our tests."], "caution": "Some of these results are doubtful; see the notes after them.", "values": {"host_band_gap_eV": 3.88, "stable_charges": null, "transition_levels": [{"charges": "+2/+1", "above_valence_band_eV": 3.08, "below_conduction_band_eV": 0.8}, {"charges": "+1/0", "above_valence_band_eV": 3.34, "below_conduction_band_eV": 0.54}, {"charges": "0/-1", "above_valence_band_eV": 3.43, "below_conduction_band_eV": 0.46}, {"charges": "-1/-2", "above_valence_band_eV": null, "below_conduction_band_eV": null}], "formation_energy_with_fermi_level_at_valence_band_top_eV": {"+2": -4.49, "+1": null, "0": 1.94, "-1": 5.36, "-2": null}, "formation_energy_with_fermi_level_in_mid_gap_eV": -0.6, "growth_for_these_energies": {"favours_the_defect": "most", "chemical_potentials_from_elements_at_0_K_eV": {"W": -2.55, "Ti": -5.23}, "in_equilibrium_with": ["the phases into which the crystal would decompose, in its place", "elemental Pb", "solid PbO from the Materials Project", "solid PbTiO₃ from the Materials Project", "solid Pb₅WO₈ from OQMD"]}, "unpaired_electrons": {"+2": 0, "+1": 1, "0": 2, "-1": 3, "-2": null}, "capture_of_a_carrier": {"charge_before": 1, "captures": "hole", "zero_phonon_line_eV": 3.08, "relaxation_energy_eV": 0.79, "mean_phonon_energy_meV": 83, "huang_rhys_factor": null, "classical_barrier_to_nonradiative_capture_eV": null, "emission_peak_if_radiative_eV": 2.29, "emission_width_at_300_K_eV": 0.63}}, "structure": {"cell": {"a": 5.735, "c": 14.245}, "sites": [["Pb", "3a", 0, 0, 0], ["Pb", "3a", 0, 0, 0.4975], ["Zr", "3a", 0, 0, 0.7296], ["Ti", "3a", 0, 0, 0.2297], ["O", "9b", 0.1667, 0.8333, 0.2936], ["O", "9b", 0.1768, 0.8232, 0.7987]], "relaxed_in": "r²SCAN", "starting_structure": "a calculated one from the Materials Project"}, "ground_state": {"method": "r²SCAN", "program": "our DFT code", "energy_above_hull_meV_per_atom": 31, "magnetic_order": "none"}, "notes_on_the_results": {"notes": ["Aligned by the mean electrostatic potential, HSE06's valence-band top lies 0.43 eV below r²SCAN's, and its conduction-band bottom 0.46 eV above r²SCAN's, whose gap is 2.99 eV with the supercell's settings. These values leave out spin–orbit coupling, which narrows the ground state's gap by 0.04 eV. Unless it is said below, a deep level stays put while those edges move, so its depth changes by that edge's shift.", "The formation energies and levels are from single points in our DFT code with r²SCAN, at the same k-point, on the structures that VASP relaxed: the perfect cell's and the defect's at charges of +2, +1, 0, −1, −2 and −3. The elements' energies are our DFT code's too, as the chemical potentials are. The structures, the spins, the orbitals that decide which states count and the relaxation that follows a capture are VASP's. So are r²SCAN's own gap and band edges above, and the energy by which the perfect crystal traps a carrier, which therefore compares only roughly with the energies here. Any other structure's energy is VASP's, plus the two codes' difference at the nearest of those charges.", "With r²SCAN, VASP also ran the states that are stable or nearly so in a larger supercell, of 130 atoms whose images lie 12.8 Å apart, but at a charge of −3, a carrier that was held in the first cell didn't stay localised there. So they all keep the first cell's energies, of which that state's is less sure than usual.", "At a charge of +2, it has 6 O at 1.86 to 2.00 Å, where Ti had 6 O at 1.89 to 2.09 Å. At a charge of +1, with one unpaired electron and 74% of the atoms' spin on one W, it has 6 O at 1.85 to 2.02 Å, where Ti had 6 O at 1.89 to 2.09 Å. At a charge of 0, with two unpaired electrons and 69% of the atoms' spin on one W, it has 6 O at 1.96 to 2.03 Å, where Ti had 6 O at 1.89 to 2.09 Å. At a charge of −1, with three unpaired electrons and 61% of the atoms' spin on one W, it has 6 O at 2.02 Å, where Ti had 6 O at 1.89 to 2.09 Å. At a charge of −3, with one unpaired electron and 55% of the atoms' spin on one W, it has 6 O at 2.00 to 2.23 Å, where Ti had 6 O at 1.89 to 2.09 Å, and lies 0.3 Å off the site, and one O atom has moved 1.0 Å off its site.", "These energies put the crystal 31 meV per atom above its competing phases of other formulas, so it is taken as level with them, which narrows the chemical potentials' range or fixes them.", "At a charge of +1 the defect can capture a hole from the valence-band top, which frees 3.08 eV. The atoms then move, by 5.6 amu^½ Å in mass-weighted distance, and give 0.79 eV to phonons, so the emission peaks at 2.29 eV. Of that relaxation, 0.33 eV is the correction for the cell's size, mostly for the ions' polarisation beyond it. The motion and its forces are only those within the cell. By the forces that set off that motion, the phonons' mean energy is 83 meV. That makes the band 0.60 eV wide at half its height in the cold, and 0.63 eV at 300 K. The classical barrier to capture and the Huang–Rhys factor are too sensitive to the small forces that were left on the initial structure to be given. Any error in HSE06's gap passes into these energies. Stiff modes rule the phonons' mean energy, and far softer ones the atoms' motion, so a Huang–Rhys factor made from that energy couldn't be trusted. This isn't the light of a transition within W's own d or f shells, which wasn't calculated. In our tests in GaN, this method's emission peaks were 0.15 to 0.9 eV too low.", "Where W has a partly filled d or f shell, its levels are less sure, since r²SCAN misplaces such a shell. At a charge of −2 a state with four unpaired electrons lay lowest in PBEsol, but had some of its charge in a band. So the one that was kept, with no unpaired electrons, may be an excited state, and that charge more stable than it seems.", "The energy at a charge of −3 turns on whether one of its orbitals shifts with a band edge from r²SCAN to HSE06, so neither that nor its levels are settled. The closed shell at a charge of −2 came out unstable beside a stable open one, from whose structure it wasn't started. So a lower form or spin of it may have been missed, and its energy and levels aren't settled. Whether a charge more negative than −2 is stable isn't known, since that turns on an energy that this method can't give.", "These numbers aren't settled, and are only for information. The charges that came out stable are +2, +1, 0, −1 and −3. With the Fermi level at the valence-band top, the formation energy came out at 9.40 eV at a charge of −2 and 12.77 eV at −3. Counted from the valence-band top, the runs put the level (−1/−3) at 3.70 eV.", "O₂ is taken as no richer than at 1000 K and 1 bar, and all else is at 0 K. With the Fermi level less than 2.24 eV above the valence-band top its energy is below zero, so it would form until it had pushed the Fermi level back.", "The level (0/−1) lies inside r²SCAN's own conduction band, and would leave the gap if it moved with that edge to HSE06's. By this method, the last electron at a charge of −1 is bound hardly more deeply, if at all, than one that traps itself in the perfect crystal, which gains 0.39 eV with its self-interaction avoided. So it may belong or pass to the host, and that charge may not be stable. The charge 0 is stable by only 0.04 eV, which is within this method's error, so it may not be stable at all. Its structure at a charge of −2 isn't described here, and may differ by bonds that are broken or made. Each charge's spin was chosen at a k-point that splits degenerate levels, and in PBEsol unless another came close there, so a higher one may be the true one. Only the nearest neighbours are listed, so longer bonds may be left out. In such a compound of Pb and Ti, HSE06's gap may be too wide as well as too narrow, and the levels' depths err with it. The edges' error also passes into the formation energies of charged states, and of those with a shallow or localised carrier.", "This defect has no settled list of stable charges in r²SCAN, HSE06 or DD-RSH-CAM, so the functionals aren't compared on those, or on whether it has donor or acceptor levels. The one level that can be compared is (+2/+1): r²SCAN, HSE06 and DD-RSH-CAM put it 79%, 73% and 66% of the way up their gaps, and differ by 13% of the gap. Levels that aren't settled in r²SCAN, HSE06 or DD-RSH-CAM are left out of this comparison, and the functionals may differ more on those. These results aren't independent: each hybrid starts from r²SCAN's structures and spins and tries no other charge, and r²SCAN takes HSE06's band edges. The programs differ too, since r²SCAN's energies are our DFT code's and a hybrid's are VASP's, which can account for part of any disagreement. In r²SCAN, the two programs put this defect's levels up to 0.13 eV apart, or 3.3% of the gap.", "This study doesn't settle the formation energy at a charge of +1, so no value is given for it.", "The remaining notes are on the crystal's structure and ground state.", "Another structure of this formula, one from the Materials Project in space group P4mm, lies 10 meV per atom below the crystal."]}, "run_times": {"this_property": ["Our DFT code, r²SCAN single point, 8 runs: from 6 s (10 atoms, 4×4×4 k-mesh) to 1.7 min (60 atoms, 1 k-point, spin-polarised, charged cell) on 4 vCPUs, summing to 7.0 min.", "Our DFT code, HSE06 single point with band energies (10 atoms, 50 k-points, bands at 3 k-points): 34 s on 16 vCPUs (AMD EPYC).", "Our DFT code, r²SCAN single point with band energies (10 atoms, 5×5×5 k-mesh, bands at 4 k-points): 7 s on 4 vCPUs (AMD EPYC).", "Our DFT code, r²SCAN DFPT Γ-point phonons, permittivity and Born charges with their ground state (10 atoms, 4×4×4 k-mesh, further k-points of its own for the field's response): 17 s on 16 vCPUs (AMD EPYC).", "Our DFT code, r²SCAN DFPT Γ-point phonons with their ground state (10 atoms, 320 k-points): 36 s on 16 vCPUs (AMD EPYC).", "pydefect, finite-size charge corrections, 47 runs: 2 to 5 s each on 4 vCPUs, summing to 1.9 min.", "Its runs, timed or not, include those on the perfect crystal, and any on an element, but not those behind its hull of competing phases."]}}